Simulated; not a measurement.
{"series": "The ions of TiCpMeₙ, in the gas", "what_changes": "the number of Me ligands, n", "about": "These values are gathered from the members' own records, and the series may have further members that aren't given here. A pair of members is compared in the methods that have both. The methods disagree on it if two put it in opposite orders, each by more than any stated margin, and it's otherwise too close to tell if one is within that margin. Signs are counted likewise. A percentage is null where the mean size is within the margin. Agreement between methods doesn't show that they're right.", "quantities": [{"quantity": "the vertical ionisation energy, in eV", "methods_and_checks": ["Single points in PySCF, in a triple-zeta basis with diffuse functions (quadruple zeta for CCSD(T)), on ωB97X-D3(BJ) structures, with a shared spin–orbit shift and, unless the value is vertical, zero-point energy. A member may never have been made. The check that follows covers only the members that are marked as within it. On 24 measured vertical ionisation energies of transition metals' compounds (d⁰ and d¹⁰ halides and oxides, metallocenes and two carbonyls), ωB97M-V is off by a mean of 0.22 eV (2.3%), which passes the limit of 5% that was set beforehand, as do its trends."], "members": [{"member": "TiCp", "note": "The doublet of TiCp lies too close to its quartet to be sure of its spin.", "ωB97M-V": 5.48, "PBE0-D3(BJ)": 5.58, "r²SCAN-D4": 5.6, "B2GP-PLYP-D3(BJ)": 5.58, "CCSD(T)": 5.68}, {"member": "TiCpMe", "ωB97M-V": 6.32, "PBE0-D3(BJ)": 6.27, "r²SCAN-D4": 6.23, "B2GP-PLYP-D3(BJ)": 6.29, "CCSD(T)": 6.39}, {"member": "TiCpMe2", "ωB97M-V": 7.0, "PBE0-D3(BJ)": 6.86, "r²SCAN-D4": 6.69, "B2GP-PLYP-D3(BJ)": 6.75, "CCSD(T)": 6.88}, {"member": "TiCpMe3", "ωB97M-V": 9.07, "PBE0-D3(BJ)": 8.77, "r²SCAN-D4": 8.53, "B2GP-PLYP-D3(BJ)": 9.1}], "agreement": {"margin": 0.05, "all methods": {"on_each_member's_sign": {"agree": 4, "disagree": 0}, "on_each_pair's_order": {"agree": 6, "disagree": 0}}, "PBE0-D3(BJ) against ωB97M-V": {"on_each_member's_sign": {"agree": 4, "disagree": 0}, "on_each_pair's_order": {"agree": 6, "disagree": 0}, "mean_difference": -0.0975, "mean_absolute_difference_as_percent_of_the_mean_size": 2.1, "mean_absolute_difference_in_changes_between_members_as_percent_of_their_mean_size": 11.3}, "r²SCAN-D4 against ωB97M-V": {"on_each_member's_sign": {"agree": 4, "disagree": 0}, "on_each_pair's_order": {"agree": 6, "disagree": 0}, "mean_difference": -0.205, "mean_absolute_difference_as_percent_of_the_mean_size": 3.8, "mean_absolute_difference_in_changes_between_members_as_percent_of_their_mean_size": 19.2}, "B2GP-PLYP-D3(BJ) against ωB97M-V": {"on_each_member's_sign": {"agree": 4, "disagree": 0}, "on_each_pair's_order": {"agree": 6, "disagree": 0}, "mean_difference": -0.0375, "mean_absolute_difference_as_percent_of_the_mean_size": 1.5, "mean_absolute_difference_in_changes_between_members_as_percent_of_their_mean_size": 9.7}, "CCSD(T) against ωB97M-V": {"on_each_member's_sign": {"agree": 3, "disagree": 0}, "on_each_pair's_order": {"agree": 3, "disagree": 0}, "mean_difference": 0.05, "mean_absolute_difference_as_percent_of_the_mean_size": 2.1, "mean_absolute_difference_in_changes_between_members_as_percent_of_their_mean_size": 21.1}}}, {"quantity": "the adiabatic ionisation energy, in eV", "methods_and_checks": ["Single points in PySCF, in a triple-zeta basis with diffuse functions (quadruple zeta for CCSD(T)), on ωB97X-D3(BJ) structures, with a shared spin–orbit shift and, unless the value is vertical, zero-point energy. A member may never have been made. Each ion has the lowest form that any start reached. Other isomers weren't searched for, and may lie lower. The check that follows covers only the members that are marked as within it. On 23 measured adiabatic ionisation energies of transition metals' compounds (small oxides, carbonyls, Cp compounds and three monofluorides), ωB97M-V is off by a mean of 0.22 eV (2.9%), which passes the limit of 5% that was set beforehand, as do its trends."], "members": [{"member": "TiCp", "note": "The doublet of TiCp lies too close to its quartet to be sure of its spin.", "ωB97M-V": 5.41, "PBE0-D3(BJ)": 5.5, "r²SCAN-D4": 5.53, "B2GP-PLYP-D3(BJ)": 5.52, "CCSD(T)": 5.58}, {"member": "TiCpMe", "ωB97M-V": 6.21, "PBE0-D3(BJ)": 6.15, "r²SCAN-D4": 6.11, "B2GP-PLYP-D3(BJ)": 6.2, "CCSD(T)": 6.27}, {"member": "TiCpMe2", "ωB97M-V": 6.77, "PBE0-D3(BJ)": 6.62, "r²SCAN-D4": 6.45, "B2GP-PLYP-D3(BJ)": 6.5, "CCSD(T)": 6.59}, {"member": "TiCpMe3", "note": "TiCpMe3⁺ has 2 new Ti–H contacts at a bonding distance (2.09, 2.16 Å) and 1 new C–C contact at a bonding distance (1.53 Å). So this value isn't comparable with an intact ion's.", "ωB97M-V": 6.27, "PBE0-D3(BJ)": 6.21, "r²SCAN-D4": 6.49, "B2GP-PLYP-D3(BJ)": 6.47}], "agreement": {"margin": 0.05, "all methods": {"on_each_member's_sign": {"agree": 4, "disagree": 0}, "on_each_pair's_order": {"agree": 5, "disagree": 0, "too_close_to_tell": 1}}, "PBE0-D3(BJ) against ωB97M-V": {"on_each_member's_sign": {"agree": 4, "disagree": 0}, "on_each_pair's_order": {"agree": 6, "disagree": 0}, "mean_difference": -0.045, "mean_absolute_difference_as_percent_of_the_mean_size": 1.5, "mean_absolute_difference_in_changes_between_members_as_percent_of_their_mean_size": 17.4}, "r²SCAN-D4 against ωB97M-V": {"on_each_member's_sign": {"agree": 4, "disagree": 0}, "on_each_pair's_order": {"agree": 5, "disagree": 0, "too_close_to_tell": 1}, "mean_difference": -0.02, "mean_absolute_difference_as_percent_of_the_mean_size": 3.1, "mean_absolute_difference_in_changes_between_members_as_percent_of_their_mean_size": 44.4}, "B2GP-PLYP-D3(BJ) against ωB97M-V": {"on_each_member's_sign": {"agree": 4, "disagree": 0}, "on_each_pair's_order": {"agree": 5, "disagree": 0, "too_close_to_tell": 1}, "mean_difference": 0.0075, "mean_absolute_difference_as_percent_of_the_mean_size": 2.4, "mean_absolute_difference_in_changes_between_members_as_percent_of_their_mean_size": 37.0}, "CCSD(T) against ωB97M-V": {"on_each_member's_sign": {"agree": 3, "disagree": 0}, "on_each_pair's_order": {"agree": 3, "disagree": 0}, "mean_difference": 0.0167, "mean_absolute_difference_as_percent_of_the_mean_size": 2.2, "mean_absolute_difference_in_changes_between_members_as_percent_of_their_mean_size": 25.7}}}, {"quantity": "the adiabatic electron affinity, in eV", "methods_and_checks": ["Single points in PySCF, in a triple-zeta basis with diffuse functions (quadruple zeta for CCSD(T)), on ωB97X-D3(BJ) structures, with a shared spin–orbit shift and, unless the value is vertical, zero-point energy. A member may never have been made. Each ion has the lowest form that any start reached. Other isomers weren't searched for, and may lie lower. The check that follows covers only the members that are marked as within it. On 36 measured adiabatic electron affinities of transition metals' compounds (mostly oxides and carbonyls, with only two halides), ωB97M-V is off by a mean of 0.20 eV (9.8%), which passes the limit of 12% that was set beforehand, as do its trends."], "members": [{"member": "TiCp", "note": "The methods disagree on the spin of TiCp⁻: the quintet is lower in PBE0-D3(BJ) and r²SCAN-D4, by up to 0.15 eV. The relaxed TiCp⁻ is taken as the triplet in every method. The doublet of TiCp lies too close to its quartet to be sure of its spin. Its own record has more doubts.", "ωB97M-V": 0.54, "PBE0-D3(BJ)": 0.33, "r²SCAN-D4": 0.38, "B2GP-PLYP-D3(BJ)": 0.44, "CCSD(T)": 0.59}, {"member": "TiCpMe", "note": "TiCpMe⁻ holds its electron so weakly that more diffuse functions might bind it markedly more. The doublet of TiCpMe⁻ lies too close to its quartet to be sure of its spin.", "ωB97M-V": 0.14, "PBE0-D3(BJ)": 0.33, "r²SCAN-D4": 0.46, "B2GP-PLYP-D3(BJ)": 0.21, "CCSD(T)": 0.25}, {"member": "TiCpMe2", "ωB97M-V": 0.63, "PBE0-D3(BJ)": 0.59, "r²SCAN-D4": 0.59, "B2GP-PLYP-D3(BJ)": 0.49, "CCSD(T)": 0.54}, {"member": "TiCpMe3", "ωB97M-V": 0.79, "PBE0-D3(BJ)": 0.65, "r²SCAN-D4": 0.52, "B2GP-PLYP-D3(BJ)": 0.51}], "agreement": {"margin": 0.05, "all methods": {"on_each_member's_sign": {"agree": 4, "disagree": 0}, "on_each_pair's_order": {"agree": 3, "disagree": 2, "too_close_to_tell": 1}}, "PBE0-D3(BJ) against ωB97M-V": {"on_each_member's_sign": {"agree": 4, "disagree": 0}, "on_each_pair's_order": {"agree": 5, "disagree": 0, "too_close_to_tell": 1}, "mean_difference": -0.05, "mean_absolute_difference_as_percent_of_the_mean_size": 27.6, "mean_absolute_difference_in_changes_between_members_as_percent_of_their_mean_size": 63.7}, "r²SCAN-D4 against ωB97M-V": {"on_each_member's_sign": {"agree": 4, "disagree": 0}, "on_each_pair's_order": {"agree": 4, "disagree": 2}, "mean_difference": -0.0375, "mean_absolute_difference_as_percent_of_the_mean_size": 37.6, "mean_absolute_difference_in_changes_between_members_as_percent_of_their_mean_size": 92.6}, "B2GP-PLYP-D3(BJ) against ωB97M-V": {"on_each_member's_sign": {"agree": 4, "disagree": 0}, "on_each_pair's_order": {"agree": 4, "disagree": 0, "too_close_to_tell": 2}, "mean_difference": -0.113, "mean_absolute_difference_as_percent_of_the_mean_size": 28.1, "mean_absolute_difference_in_changes_between_members_as_percent_of_their_mean_size": 53.4}, "CCSD(T) against ωB97M-V": {"on_each_member's_sign": {"agree": 3, "disagree": 0}, "on_each_pair's_order": {"agree": 2, "disagree": 0, "too_close_to_tell": 1}, "mean_difference": 0.0233, "mean_absolute_difference_as_percent_of_the_mean_size": 19.1, "mean_absolute_difference_in_changes_between_members_as_percent_of_their_mean_size": 40.8}}}, {"quantity": "the peak of the total cross section for ionisation by electrons, in Å²", "methods_and_checks": ["The binary-encounter-Bethe (BEB) model, on PySCF's Hartree–Fock orbitals with its threshold moved to DFT's ionisation energy, or on G₀W₀'s levels from ωB97X-D3(BJ). Both have core potentials beyond Ne. On 1 measured peak cross section of a transition metal's compound, BEB on Hartree–Fock's levels is off by 0.30 Å² (2.0%), but that is too few to judge."], "members": [{"member": "TiCp", "note": "The doublet of TiCp lies too close to its quartet to be sure of its spin.", "BEB on Hartree–Fock's levels": 15.2, "BEB on G₀W₀'s levels": 16.9}, {"member": "TiCpMe", "BEB on Hartree–Fock's levels": 18.0, "BEB on G₀W₀'s levels": 20.2}, {"member": "TiCpMe2", "BEB on Hartree–Fock's levels": 20.7, "BEB on G₀W₀'s levels": 23.3}, {"member": "TiCpMe3", "BEB on Hartree–Fock's levels": 23.3, "BEB on G₀W₀'s levels": 26.6}], "agreement": {"BEB on G₀W₀'s levels against BEB on Hartree–Fock's levels": {"on_each_member's_sign": {"agree": 4, "disagree": 0}, "on_each_pair's_order": {"agree": 6, "disagree": 0}, "mean_difference": 2.45, "mean_absolute_difference_as_percent_of_the_mean_size": 12.7, "mean_absolute_difference_in_changes_between_members_as_percent_of_their_mean_size": 19.3}}}, {"quantity": "the mean static electronic polarisability, in Å³", "methods_and_checks": ["ωB97M-V without its VV10 term, in PySCF, with all electrons in x2c-TZVPPall and diffuse functions. The polarisability is the electronic part alone, from the dipole in small static fields. The check that follows covers only the members that are marked as within it. On 16 measured polarisabilities (of hydrides, halides, three metallocenes and OsO4), ωB97M-V is off by a mean of 0.31 Å³ (3.6%), which passes the limit of 6% that was set beforehand, as do its trends."], "members": [{"member": "TiCp", "note": "It has no value, since the dipole didn't change linearly with the field. The doublet of TiCp lies too close to its quartet to be sure of its spin."}, {"member": "TiCpMe", "ωB97M-V": 15.7}, {"member": "TiCpMe2", "ωB97M-V": 17.1}, {"member": "TiCpMe3", "ωB97M-V": 19.5}]}]}